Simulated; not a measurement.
{"formula": "PdAuIn2", "space_group": "P-3m1", "property": "electric field gradients and quadrupole couplings", "method": {"name": "r²SCAN", "program": "our DFT code", "known_error": "These runs use's own PAW data, which differ from the ground state's."}, "notes": ["The gradients are for atoms at rest. Vzz is the tensor's principal value of largest size. A coupling is the size of eQVzz/h, for the isotope's tabulated quadrupole moment Q (Stone, IAEA, INDC(NDS)-0833, 2021).", "Spin–orbit coupling is left out, which can move the gradients at and beside Au and In. In our tests it moved some heavy elements' by next to nothing, and Bi's in Bi₂Se₃ by over half."], "caution": "Some of these results are doubtful; see the notes after them.", "structure": {"cell": {"a": 4.233, "c": 5.484}, "sites": [["Pd", "1a", 0, 0, 0], ["Au", "1b", 0, 0, 0.5], ["In", "2d", "1/3", "2/3", 0.2332]], "relaxed_in": "r²SCAN", "starting_structure": "a calculated one, made by putting other elements into a structure from the Materials Project or the Crystallography Open Database and relaxing it with the learned potential PET-OMat"}, "values": {"sites": {"Pd": {"Vzz_1e21_V_per_m2": -9.24, "asymmetry": 0.0, "isotope": "105Pd", "quadrupole_coupling_size_MHz": 148, "highest_NQR_line_MHz": 44.3}, "Au": {"Vzz_1e21_V_per_m2": -33.1, "asymmetry": 0.0, "Vzz_axis": "along c (towards a neighbouring Pd)", "isotope": "197Au", "quadrupole_coupling_size_MHz": 437, "highest_NQR_line_MHz": 219}, "In": {"Vzz_1e21_V_per_m2": 9.58, "asymmetry": 0.0, "isotope": "115In", "quadrupole_coupling_size_MHz": 179, "highest_NQR_line_MHz": 29.8}}}, "ground_state": {"method": "r²SCAN", "program": "our DFT code", "energy_above_hull_meV_per_atom": 14, "magnetic_order": "none"}, "notes_on_the_results": {"notes": ["By Löwdin's projections in our DFT code, Au's d orbitals hold 9.62 electrons, and dxy + dx²−y² − (dxz + dyz)/2 − dz² is +0.04, with z along the axis of Vzz. These counts move charge from anions to cations, so they compare only between sites with like neighbours, and to about 0.03 electron. A positive imbalance makes Vzz more positive, but uneven p orbitals, which aren't counted, often outweigh it.", "The gradient at Pd is what is left of large parts that cancel. In our repeats of gradients over 0.3 × 10²¹ V/m² that passed our other checks, our DFT code's and VASP's sizes differed by over a quarter at 3 of 36 sites of Pd.", "The gradient at Au is less sure than the known error says. Those of linear gold(I) were 11 to 38% too small, and those of square-planar gold(III) up to 1.9 mm/s off, most of all where the measured one is near zero.", "At Pd and In, a coarser mesh of k-points may change the gradient by up to a quarter, or by 0.04 × 10²¹ V/m² where it is small."]}, "run_times": {"this_property": ["Our DFT code, r²SCAN single point with electric field gradients (4 atoms, 13,122 k-points): 2.0 min on 4 vCPUs (Intel Xeon).", "Our DFT code, r²SCAN single point with electric field gradients on a coarser k-mesh as a check (4 atoms, 5,445 k-points): 30 s on 4 vCPUs (Intel Xeon).", "Our DFT code, r²SCAN single point (4 atoms, 2,916 k-points): 22 s on 4 vCPUs (AMD EPYC).", "Together these used 12 vCPU-minutes."]}}